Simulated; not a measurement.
{"material": "amorphous Ge₃₅Sb₂₄Te₂₉S₁₂", "family": "infrared chalcogenide glasses", "design": {"base": "Ge", "second": "Te", "second_percent": 29, "third": "S", "third_percent": 12, "fourth": "Sb", "fourth_percent": 24}, "nominal_atomic_percent": {"Ge": 35.0, "S": 12.0, "Sb": 24.0, "Te": 29.0}, "method": "One cell of this glass, which learned potentials quenched from the melt and DFT then relaxed. One cell's values scatter about the glass's. The melts were cooled under a load, which was chosen to bring six trial glasses near their measured densities. So fast a quench leaves more disorder than a real glass has, and the composition may really crystallise or unmix. VASP then calculated the cells in r²SCAN+rVV10 at one k-point, without spin. A cell counts as relaxed if no force is over 0.15 eV/Å. A learned potential proposes how the ions follow a strain or a field, and directions in which it slides are pinned. That can leave one cell's modulus a fifth too high. The moduli are Voigt's averages, an upper bound. Neighbours are counted within 0.4 Å of the sum of their covalent radii but not across four-membered rings, and their means are over the atoms. The mean bond length averages each kind of bond's median. The formation energy is from the elements' crystals and molecules, whose runs had their own cutoff and k-meshes, with no correction. The electrons' responses are plain r²SCAN's. The spectrum is of independent electrons on a finer mesh, with the empty bands raised by HSE06's shift. Tauc's line is fitted where α is 100,000 to 400,000 per cm. The index is at 1550 nm, from that spectrum alone. The index leaves out the defects' absorption, below the Tauc gap or under 0.25 eV in r²SCAN. A nearly gapless cell's index can be a fifth from the others'.", "check_against_measurements": {"summary": "Against measurements on chalcogenide films and glasses, this method's mean error, and its root-mean-square error in a change, were: density 3% low and 4% (32 cases, and 1 with no value); Young's modulus 14% low and 20% (32 cases); index 7% high and 11% (18 cases); dielectric constant κ 4% high and 24% (8 cases, and 2 with no value); Tauc gap 22% low and 29% (27 cases). Over amorphous materials of all sorts, they were 1% high and 2% for 50 bond lengths, and 1% high and 13% for 53 coordination numbers. Between like materials the Tauc gap did no better than predicting no change. There were too few cases to judge dielectric constant κ. No formation energy or thermal conductivity was compared.", "properties": {"density": {"bar": "met", "least_change_taken_as_resolved": "10%"}, "Young's modulus": {"bar": "missed, with an error in a change of 20%, against a bar of 13% and 44% for predicting no change", "least_change_taken_as_resolved": "22%"}, "refractive index": {"bar": "missed, with an error in a change of 11%, against a bar of 3.5% and 22% for predicting no change", "least_change_taken_as_resolved": "13%"}, "mean bond length": {"bar": "missed, with an error in a change of 2.7% among films, against a bar of 2% and 22% for predicting no change", "least_change_taken_as_resolved": "4%"}, "mean coordination number": {"bar": "missed, with an error in a change of 13% (15% among films), against a bar of 10% and 69% for predicting no change", "least_change_taken_as_resolved": "17%"}}, "failed": {"Tauc gap, between like materials": "an error in a change of 29%, against a bar of 9% and 24% for predicting no change"}}, "atoms_in_the_cell": {"Ge": 35, "S": 12, "Sb": 24, "Te": 29}, "density_g_per_cm3": 5.261, "youngs_modulus_gpa": 27.897, "mean_coordination": 3.02, "mean_bond_length_angstrom": 2.652, "formation_energy_ev_per_atom": 0.019, "static_dielectric_constant": 26.194, "refractive_index": 4.521, "tauc_gap_ev": 0.675, "bulk_modulus_gpa": 20.879, "shear_modulus_gpa": 10.92, "electronic_dielectric_constant": 15.775, "hse06_gap_between_levels_at_gamma_ev": 0.845, "failures": [], "structure_from_the_learned_potential": {"cubic_cell_side_angstrom": 14.307, "positions_angstrom": {"Ge": [[8.51, 0.193, 6.192], [1.036, 11.544, 4.007], [2.234, 1.817, 4.793], [6.718, 1.06, 3.111], [2.912, 2.122, 2.348], [0.343, 10.499, 6.233], [13.964, 3.053, 6.175], [3.97, 3.044, 12.14], [9.518, 5.402, 3.525], [13.764, 11.932, 11.313], [2.779, 5.172, 4.134], [3.83, 12.721, 1.388], [3.362, 13.886, 5.366], [13.784, 1.098, 11.396], [7.035, 7.537, 4.984], [12.514, 6.98, 1.298], [3.192, 4.457, 1.174], [6.014, 6.442, 12.868], [5.643, 10.315, 13.192], [6.582, 3.108, 4.48], [11.592, 0.1, 14.306], [0.917, 8.173, 4.126], [0.165, 14.025, 3.543], [10.079, 3.689, 5.149], [4.855, 0.136, 8.464], [7.448, 13.21, 4.259], [10.25, 4.534, 10.003], [11.554, 0.538, 10.518], [9.469, 7.646, 12.891], [10.221, 0.612, 1.999], [11.112, 1.785, 4.001], [0.229, 7.461, 7.392], [11.233, 12.092, 4.175], [11.67, 8.6, 12.264], [11.952, 10.39, 13.934]], "S": [[4.531, 6.562, 11.119], [13.708, 6.878, 9.38], [13.276, 11.791, 7.465], [9.387, 12.915, 2.839], [0.143, 9.912, 10.723], [6.635, 6.4, 6.954], [0.451, 9.856, 2.604], [4.768, 0.765, 1.965], [2.353, 12.755, 7.084], [1.667, 9.192, 7.574], [5.433, 14.186, 6.272], [12.622, 13.066, 2.561]], "Sb": [[11.172, 4.714, 1.564], [1.201, 13.67, 10.386], [6.567, 0.07, 11.951], [12.336, 8.939, 9.669], [7.037, 10.33, 5.674], [11.353, 2.494, 8.556], [8.101, 2.863, 6.683], [5.961, 12.377, 9.864], [4.639, 3.678, 9.59], [4.362, 7.306, 7.148], [8.539, 13.188, 8.574], [10.112, 12.239, 13.407], [2.173, 7.714, 13.948], [2.642, 8.17, 11.151], [11.157, 12.198, 10.721], [13.653, 1.92, 14.003], [11.31, 9.326, 1.945], [3.509, 10.917, 11.709], [11.672, 4.185, 12.297], [6.754, 1.69, 9.559], [0.228, 13.914, 7.627], [7.827, 7.43, 10.763], [2.213, 10.595, 0.006], [14.044, 11.978, 13.932]], "Te": [[6.311, 11.984, 0.742], [12.81, 8.598, 5.799], [9.236, 10.71, 7.379], [1.763, 4.074, 13.134], [11.93, 4.898, 6.451], [8.16, 1.891, 1.13], [0.272, 6.11, 2.594], [13.41, 6.852, 13.099], [7.765, 4.427, 10.77], [9.683, 7.626, 4.807], [6.942, 5.278, 3.014], [9.337, 5.115, 13.773], [1.35, 0.32, 1.075], [13.463, 2.705, 3.478], [11.216, 14.299, 5.902], [10.055, 6.929, 8.907], [3.982, 7.583, 4.311], [4.31, 3.436, 5.67], [3.743, 11.618, 3.931], [3.861, 0.471, 12.54], [7.797, 10.402, 11.666], [4.986, 8.139, 0.398], [1.407, 5.189, 6.635], [10.116, 1.6, 12.431], [2.784, 1.753, 8.654], [5.53, 3.975, 14.057], [5.025, 10.043, 7.553], [13.795, 3.298, 9.976], [8.752, 8.623, 0.925]]}}, "structure_relaxed_by_dft": {"cubic_cell_side_angstrom": 14.445, "positions_angstrom": {"Ge": [[8.523, 0.124, 6.198], [1.029, 11.573, 4.13], [2.272, 1.72, 4.77], [6.845, 1.016, 3.096], [3.01, 1.883, 2.341], [0.405, 10.494, 6.379], [14.137, 3.098, 6.338], [3.983, 3.156, 12.31], [9.623, 5.529, 3.54], [13.873, 12.076, 11.434], [2.79, 5.196, 3.733], [3.835, 12.797, 1.419], [3.44, 13.953, 5.379], [13.903, 1.15, 11.472], [7.118, 7.931, 4.904], [12.671, 7.147, 1.365], [3.436, 4.178, 1.333], [6.038, 6.533, 13.118], [5.712, 10.377, 13.216], [6.664, 3.131, 4.352], [11.719, 0.199, 14.365], [0.987, 8.183, 4.254], [0.23, 14.189, 3.449], [10.128, 3.698, 5.097], [5.014, 0.272, 8.458], [7.546, 13.257, 4.201], [10.215, 4.661, 10.142], [11.657, 0.523, 10.602], [9.604, 7.72, 13.144], [10.396, 0.6, 1.996], [11.232, 1.766, 4.041], [0.118, 7.456, 7.568], [11.389, 12.215, 4.227], [11.796, 8.702, 12.453], [12.006, 10.51, 14.126]], "S": [[4.507, 6.607, 11.406], [13.685, 6.963, 9.565], [13.511, 11.915, 7.543], [9.564, 13.04, 2.85], [0.133, 10.046, 10.808], [6.664, 6.563, 6.735], [0.512, 9.867, 2.698], [4.89, 0.635, 1.933], [2.469, 12.847, 7.156], [1.657, 9.097, 7.741], [5.495, 0.002, 6.224], [12.784, 13.2, 2.586]], "Sb": [[11.39, 4.853, 1.648], [1.219, 13.815, 10.5], [6.608, 0.164, 11.85], [12.43, 9.097, 9.842], [7.237, 10.493, 6.044], [11.214, 2.575, 8.636], [8.136, 2.824, 6.591], [5.958, 12.574, 9.818], [4.543, 3.84, 9.71], [4.384, 7.302, 6.97], [8.556, 13.463, 8.719], [10.21, 12.421, 13.564], [2.207, 7.877, 14.296], [2.555, 8.118, 11.429], [11.239, 12.341, 10.874], [13.797, 2.012, 14.161], [11.442, 9.45, 2.043], [3.496, 10.874, 11.791], [11.78, 4.177, 12.343], [6.752, 1.972, 9.552], [0.359, 14.012, 7.706], [7.864, 7.508, 11.079], [2.239, 10.751, 14.413], [14.136, 12.064, 14.091]], "Te": [[6.3, 12.192, 0.509], [12.861, 8.753, 6.059], [9.37, 10.881, 7.845], [1.867, 4.189, 13.571], [11.961, 4.802, 6.604], [8.262, 1.687, 1.032], [0.191, 6.116, 2.713], [13.603, 7.006, 13.329], [7.785, 4.492, 11.097], [9.786, 7.761, 4.872], [7.123, 5.225, 2.84], [9.564, 5.15, 13.944], [1.383, 0.238, 0.885], [13.625, 2.61, 3.572], [11.247, 14.413, 5.975], [9.992, 7.087, 9.106], [3.909, 7.627, 4.05], [4.291, 3.542, 5.391], [3.782, 11.651, 3.979], [3.938, 0.558, 12.62], [7.87, 10.487, 11.662], [5.085, 8.301, 0.472], [1.341, 5.301, 6.743], [10.203, 1.678, 12.499], [2.867, 1.817, 8.641], [5.683, 3.961, 14.216], [5.006, 9.989, 7.625], [13.787, 3.229, 9.816], [8.895, 8.604, 1.092]]}}, "run_times": ["melt and quench on a learned NEP in LAMMPS, and an anneal on PET-MAD-S 1.6, 6 runs (100 atoms): 1,374 to 1,559 s each on 4 vCPUs (AMD EPYC).", "r²SCAN+rVV10 relaxation in VASP, 6 runs (100 atoms): 530 to 964 s each on 16 vCPUs (AMD EPYC, Intel Xeon).", "r²SCAN response to a field in VASP, 4 runs (100 atoms): 1,562 to 4,018 s each on 16 vCPUs (AMD EPYC, Intel Xeon).", "r²SCAN+rVV10 force constants in VASP, 4 runs (100 atoms): 652 to 1,022 s each on 16 vCPUs (AMD EPYC).", "r²SCAN+rVV10 elastic constants in VASP, 6 runs (100 atoms): 832 to 1,466 s each on 16 vCPUs (AMD EPYC, Intel Xeon).", "HSE06 levels in VASP, 4 runs (100 atoms): 146 to 230 s each on 16 vCPUs (AMD EPYC, Intel Xeon).", "r²SCAN optical spectrum in VASP, 4 runs (100 atoms): 498 to 635 s each on 16 vCPUs (AMD EPYC, Intel Xeon)."]}